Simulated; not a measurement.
{"molecule": "CuCp2", "what": "The cross section and rate for the ionisation of bis(cyclopentadienyl)copper by electrons, with its polarisability, in the gas", "formula": "C10H10Cu", "ligands": {"Cp": "cyclopentadienyl"}, "about": "Each species is calculated as one molecule in vacuum, in its lowest form found. Molecules are chosen to fill series, and some have never been made.", "series": ["The ions of MCp2, in the gas", "The ions of CuX2, in the gas", "The ions of CuCp₂₋ₙ(OH)ₙ, in the gas"], "method": {"structure": "The lowest form found of the neutral, a doublet, from starts that the learned potential OrbMol-v2 proposed. It was relaxed in ωB97X-D3(BJ), in PySCF.", "cross_section": "The binary-encounter-Bethe (BEB) model of Kim and Rudd (Phys. Rev. A 50, 3954), a formula with no fitted constant, on the binding and kinetic energies of Hartree–Fock orbitals from PySCF 2.15.1. Those are in def2-TZVP. The level with the largest share (70%) of the orbital that ωB97X-D3(BJ)'s ion lacks is moved to ωB97M-V's vertical ionisation energy, as is any that lies above that, and the others keep Hartree–Fock's energies, which are often too deep. The rates depend strongly on those levels, so they're rougher than the peak. It's the total over all the ions that a collision gives, but leaves out excitation followed by autoionisation. Orbitals of like energies are listed together. Atoms beyond Ne have that basis uncontracted, and SBKJC core potentials, after Huo and Kim (Chem. Phys. Lett. 319, 576). Ionisation from those cores is left out.", "on_G₀W₀'s_levels": "The same sum, on ωB97X-D3(BJ)'s orbitals in that basis, with their binding energies from PySCF's G₀W₀ (density-fitted, by analytic continuation), and with no level moved. Each estimates a band of the photoelectron spectrum, without spin–orbit coupling, though beyond about 20 eV a real band often breaks up into satellites. Levels that DFT puts deeper than 40 eV only keep DFT's energies, and are marked so. A level's make-up is Löwdin's, in the free atoms' orbitals. Each spin has levels of its own, which only roughly stand for the ion's multiplets.", "dipole_and_polarisability": "ωB97M-V without its VV10 term, in PySCF, with all electrons in x2c-TZVPPall and diffuse functions. The polarisability is the electronic part alone, from the dipole in small static fields."}, "checks_against_measurements": ["On 1 measured peak cross section of a transition metal's compound, BEB on Hartree–Fock's levels is off by 0.30 Å² (2.0%), but that is too few to judge. BEB on G₀W₀'s levels is off by 9.7%.", "The rates, and the cross sections away from the peak, aren't checked.", "On 23 measured first photoelectron bands of transition metals' compounds (mostly closed shells), G₀W₀ is off by a mean of 0.25 eV (2.6%) and at most 0.7 eV, which passes the limit of 5% that was set beforehand. Their deeper levels aren't checked.", "On 16 measured polarisabilities (of hydrides, halides, three metallocenes and OsO4), ωB97M-V is off by a mean of 0.31 Å³ (3.6%), which passes the limit of 6% that was set beforehand, as do its trends. It had no case like this one, so this counts as unchecked."], "doubts": ["Some of these results are doubtful; see the notes after them."], "vertical_ionisation_energy_eV": {"ωB97M-V": 7.17, "PBE0-D3(BJ)": 6.95, "r²SCAN-D4": 6.74, "B2GP-PLYP-D3(BJ)": 6.41}, "Hartree–Fock_orbitals_[binding_eV,kinetic_eV,electrons]": [[7.6, 40.8, 1, "moved to the ionisation energy"], [7.9, 41.8, 2], [8.7, 43.5, 1], [9.2, 27.3, 3], [9.3, 26.9, 1], [14.1, 26.7, 2], [14.1, 37.5, 8], [14.7, 35.3, 4], [14.9, 41.8, 2], [15.2, 33.1, 3], [15.3, 38.6, 1], [17.5, 227.4, 1], [18.2, 247.8, 1], [18.6, 121.8, 2], [18.7, 229.2, 1], [19.0, 26.1, 2], [19.1, 169.0, 1], [19.3, 188.6, 1], [19.8, 235.9, 1], [20.0, 35.5, 4], [20.1, 51.3, 1], [20.3, 115.7, 2], [20.3, 126.5, 2], [20.8, 209.3, 1], [22.1, 252.9, 1], [26.0, 40.8, 5], [26.0, 55.0, 1], [26.3, 45.6, 2], [31.8, 38.0, 4], [95.7, 138.1, 3], [97.7, 138.6, 1], [100.1, 139.5, 2], [144.9, 72.4, 1], [148.0, 72.9, 1], [305.6, 435.9, 20]], "BEB_cross_section_Å²": {"8 eV": 0.114, "10 eV": 1.14, "12 eV": 2.61, "15 eV": 4.71, "20 eV": 9.36, "30 eV": 16.4, "50 eV": 22.5, "70 eV": 23.9, "100 eV": 23.5, "200 eV": 19.0, "500 eV": 11.5, "1000 eV": 7.11}, "its_peak": {"eV": 76, "Å²": 24.0}, "BEB_rate_coefficient_for_Maxwellian_electrons_m³_per_s": {"kT = 2 eV": {"value": 1.3e-15, "with_the_methods'_highest_and_lowest_ionisation_energies": [1.3e-15, 1.6e-15]}, "kT = 3 eV": {"value": 7.7e-15, "with_the_methods'_highest_and_lowest_ionisation_energies": [7.7e-15, 8.5e-15]}, "kT = 5 eV": {"value": 3.9e-14, "with_the_methods'_highest_and_lowest_ionisation_energies": [3.9e-14, 4.1e-14]}, "kT = 10 eV": {"value": 1.8e-13, "with_the_methods'_highest_and_lowest_ionisation_energies": [1.8e-13, 1.8e-13]}}, "on_G₀W₀'s_levels": {"G₀W₀_levels_[binding_eV,kinetic_eV,electrons,make-up]": [[7.2, 76.4, 2, "86% C 2p"], [7.4, 74.4, 1, "86% C 2p"], [8.2, 28.0, 1, "97% C 2p"], [8.9, 29.5, 3, "98% C 2p"], [9.6, 141.5, 1, "55% Cu 3d, 43% C 2p"], [10.3, 241.9, 2, "90% Cu 3d"], [10.7, 231.3, 3, "84% Cu 3d"], [11.0, 226.1, 2, "83% Cu 3d"], [11.2, 220.0, 1, "80% Cu 3d"], [12.0, 133.7, 1, "46% C 2p, 39% Cu 3d"], [12.6, 30.0, 1, "90% C 2p"], [12.8, 55.0, 1, "69% C 2p"], [12.9, 29.5, 1, "89% C 2p"], [12.9, 36.5, 4, "79% C 2p"], [12.9, 44.3, 2, "76% C 2p"], [12.9, 65.7, 1, "65% C 2p"], [13.2, 138.9, 1, "49% Cu 3d, 35% C 2p"], [13.4, 43.1, 1, "66% C 2p, 26% H 1s"], [13.5, 34.6, 3, "73% C 2p, 24% H 1s"], [13.5, 51.5, 1, "66% C 2p, 20% H 1s"], [13.6, 62.0, 1, "62% C 2p, 20% H 1s"], [13.7, 34.3, 1, "72% C 2p, 25% H 1s"], [13.9, 41.5, 2, "80% C 2p"], [17.2, 26.5, 2, "57% C 2p, 30% H 1s"], [17.3, 30.5, 2, "54% C 2p, 29% H 1s"], [17.8, 37.3, 8, "48% C 2p, 25% C 2s"], [22.2, 42.5, 8, "55% C 2s, 30% C 2p"], [26.7, 38.5, 4, "64% C 2s, 25% C 2p"], [80.4, 137.5, 6, "100% Cu 3p", "DFT's"], [124.3, 72.1, 2, "98% Cu 3s", "DFT's"], [279.7, 435.4, 20, "99% C 1s", "DFT's"]], "BEB_cross_section_Å²": {"8 eV": 0.161, "10 eV": 1.14, "12 eV": 2.51, "15 eV": 5.46, "20 eV": 11.0, "30 eV": 19.2, "50 eV": 26.1, "70 eV": 27.8, "100 eV": 27.3, "200 eV": 22.4, "500 eV": 13.7, "1000 eV": 8.51}, "its_peak": {"eV": 77, "Å²": 27.8}, "BEB_rate_coefficient_for_Maxwellian_electrons_m³_per_s": {"kT = 2 eV": 1.4e-15, "kT = 3 eV": 8.4e-15, "kT = 5 eV": 4.4e-14, "kT = 10 eV": 2e-13}, "agreement": "Its first level, at 7.14 eV, is within 1% of ωB97M-V's vertical ionisation energy. Its peak is 16% above that on Hartree–Fock's levels, and its rate at kT = 3 eV is 9% above theirs."}, "in_ωB97M-V": {"dipole_moment_D": 0.0, "mean_polarisability_Å³": 22.1}, "atoms_in_ωB97X-D3(BJ)_Å": "Cu 0.000 0.000 0.000; C 0.085 1.915 -1.095; C -1.173 1.455 -1.634; C -0.949 0.240 -2.280; C 0.453 -0.082 -2.159; C 1.102 1.000 -1.495; H 0.245 2.854 -0.564; H -2.134 1.955 -1.508; H -1.702 -0.391 -2.753; H 0.948 -0.951 -2.593; H 2.171 1.098 -1.309; C -0.082 -1.915 1.095; C -1.100 -1.001 1.494; C -0.453 0.081 2.159; C 0.950 -0.239 2.279; C 1.175 -1.453 1.634; H -0.241 -2.855 0.564; H -2.170 -1.101 1.308; H -0.949 0.950 2.592; H 1.702 0.395 2.750; H 2.137 -1.952 1.508", "notes_on_the_results": {"doubts": ["In ωB97M-V, CuCp2⁺ at the neutral's structure is a mixture of spins (⟨S²⟩ is 0.53, against 0.00 for a pure singlet), and no energy is corrected for that."]}, "run_times": ["ωB97X-D3(BJ) relaxations of a neutral species, with its vibrations, and its single points in four functionals and with spin–orbit coupling, and its ions at that structure, its Hartree–Fock orbitals and its dipole in small fields, in PySCF (21 atoms): 1,882 s on 16 vCPUs (AMD EPYC).", "ωB97X-D3(BJ) single points of a neutral and its cation, with the neutral's Hartree–Fock orbitals and G0W0 levels, in PySCF (21 atoms): 868 s on 16 vCPUs (AMD EPYC)."]}